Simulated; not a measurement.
{"formula": "Li3LaTe3", "space_group": "R-3", "property": "electric field gradients and quadrupole couplings", "method": {"name": "r²SCAN+rVV10", "program": "dft", "known_error": "In our tests on 74 crystals, 83 quadrupole couplings of various elements lay typically 10% from the measured ones, and within 25% four times in five, though small ones can be far off."}, "notes": ["The gradients are for atoms at rest. Vzz is the tensor's principal value of largest size. A coupling is the size of eQVzz/h, for the isotope's tabulated quadrupole moment Q (Stone, IAEA, INDC(NDS)-0833, 2021).", "Spin–orbit coupling is left out, which can move the gradients at and beside Te. In our tests it moved some heavy elements' by next to nothing, and Bi's in Bi₂Se₃ by over half.", "The remaining notes are on the crystal's structure and ground state.", "The gap in r²SCAN+rVV10 is typically 20 to 30% too narrow, by our tests.", "With spin–orbit coupling a gap in r²SCAN+rVV10 is usually too narrow, so it needn't be nearer the real one than the gap without."], "structure": {"cell": {"a": 7.988, "c": 22.353}, "sites": [["Li", "18f", 0.0053, 0.319, 0.1231], ["La", "6c", 0, 0, 0.334], ["Te", "18f", 0.0027, 0.3498, 0.9156]], "relaxed_in": "r²SCAN+rVV10", "starting_structure": "a calculated one from the Alexandria database"}, "values": {"sites": {"Li": {"Vzz_1e21_V_per_m2": -0.016, "asymmetry": 0.61, "isotope": "7Li", "quadrupole_coupling_size_MHz": 0.015, "highest_NQR_line_MHz": 0.008}, "La": {"Vzz_1e21_V_per_m2": -0.97, "asymmetry": 0.0, "Vzz_axis": "along c", "isotope": "139La", "quadrupole_coupling_size_MHz": 4.82, "highest_NQR_line_MHz": 1.03}, "Te": {"Vzz_1e21_V_per_m2": 3.67, "asymmetry": 0.36}}}, "ground_state": {"method": "r²SCAN+rVV10", "program": "dft", "energy_above_hull_meV_per_atom": 34, "magnetic_order": "none"}, "run_times": {"this_property": ["r²SCAN+rVV10 single point with electric field gradients (14 atoms, 100 k-points): 14 s on 16 vCPUs (Intel Xeon)."]}}